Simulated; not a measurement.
{"formula": "Li4SeO5", "space_group": "C2/c", "property": "effective masses", "method": {"name": "r²SCAN without spin–orbit coupling or phonons, as the bare bands' conductivity masses, averaged over each edge's carriers at 300 K", "program": "The DFT code and BoltzTraP2 26.3.1", "known_error": "In our tests against HSE06 with spin–orbit coupling, r²SCAN's mean masses were 8% off for the electrons of 12 semiconductors and 13% off for the holes of nine, which were mostly too light."}, "notes": ["A carrier's mass is the harmonic mean over directions.", "The distance to the next band is the least at one k-point, among the states within 0.1 eV of the edge.", "Coordinates of k are in the reciprocal axes of the conventional cell.", "The remaining notes are on the crystal's structure and ground state.", "The gap in r²SCAN is typically 20 to 30% too narrow, by our tests."], "caution": "The crystal's structure or ground state is in some doubt; see the notes after the results.", "values": {"electron_mass_mₑ": 0.78, "electron_masses_by_direction_mₑ": {"at 18° from [10−1]": 0.64, "across that direction": 0.88}, "electron_density_of_states_mass_mₑ": 0.77, "effective_density_of_conduction_states_at_300_K_per_cm3": 1.7e+19, "conduction_bottom_at": "Γ", "distance_to_the_next_conduction_band_eV": 0.9, "hole_mass_mₑ": 2.7, "hole_masses_by_direction_mₑ": {"at 12° from [10−1]": 1.4, "along b": 4.6, "at 19° from [101]": 6.2}, "hole_density_of_states_mass_mₑ": 4.8, "effective_density_of_valence_states_at_300_K_per_cm3": 2.6e+20, "valence_top_at": "near k = (0.39, 0, 0.11)", "distance_to_the_next_valence_band_eV": 0.05}, "structure": {"cell": {"a": 8.692, "b": 5.725, "c": 7.797, "beta": 98.22}, "sites": [["Li", "8f", 0.1063, 0.1717, 0.4432], ["Li", "8f", 0.1984, 0.3354, 0.1464], ["Se", "4e", 0, 0.6714, 0.25], ["O", "4e", 0, 0.3711, 0.25], ["O", "8f", 0.0889, 0.1785, 0.9265], ["O", "8f", 0.178, 0.3288, 0.6596]], "relaxed_in": "r²SCAN", "starting_structure": "a calculated one from the Materials Project"}, "ground_state": {"method": "r²SCAN", "program": "dft", "energy_above_hull_meV_per_atom": 0, "magnetic_order": "none"}, "notes_on_the_results": {"notes": ["The remaining notes are on the crystal's structure and ground state.", "Learned potentials relaxed some other structures of this formula and put them higher, and DFT didn't calculate them, so one may still be lower."]}, "run_times": {"this_property": ["r²SCAN single point with band energies, 5 runs (20 atoms, 48 k-points): from 5 s (bands at 86 k-points) to 16 s (bands at 320 k-points) on 16 vCPUs (AMD EPYC), summing to 60 s.", "r²SCAN single point with band energies (20 atoms, 48 k-points, bands at 1 k-point): 9 s on 4 vCPUs (AMD EPYC).", "BoltzTraP2, band interpolation and Boltzmann transport (20 atoms, 5 bands, 594 irreducible k-points): 7 s on 4 vCPUs (AMD EPYC).", "Together these used 17 vCPU-minutes."]}}